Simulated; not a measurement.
{"formula": "La2Ti3O9", "space_group": "C2/m", "property": "surface energy and band edges", "of": {"face": "(1 1 -1)", "terminations": ["half a plane of O, with La2Ti2O2 at 0.78 Å beneath it as cut", "half a plane of O, with LaTi2O2 at 0.79 Å, 4 O at 1.59 Å and LaTi2O2 at 2.40 Å beneath it as cut"]}, "method": {"name": "r²SCAN on a slab", "program": "dft"}, "notes": ["The cut leaves half of one plane on each side, and a face that ends in a whole plane can have very different values.", "The cut breaks 19.0 La–O (2.55 to 2.80 Å) and 10.8 Ti–O (1.85 to 2.09 Å) bonds per nm², for the two new faces together.", "The slab's two sides differ, so its energy and stress are their means, and any pair of numbers is in the order of the terminations.", "The slab is bare and stoichiometric. A learned potential (PET-OMat) chose its cut.", "The remaining notes are on the crystal's structure and ground state.", "The gap in r²SCAN is typically 20 to 30% too narrow, by our tests."], "caution": "Some of these results are doubtful; see the notes after them.", "values": {"mean_surface_energy_J_per_m2": null, "ionisation_energy_eV": null, "electron_affinity_eV": null}, "structure": {"cell": {"a": 16.408, "b": 5.463, "c": 9.528, "beta": 125}, "sites": [["La", "2a", 0, 0, 0], ["La", "2d", 0, 0.5, 0.5], ["La", "4i", 0.1683, 0, 0.5017], ["Ti", "4i", 0.0907, 0, 0.76], ["Ti", "4i", 0.2477, 0, 0.2323], ["Ti", "4i", 0.4182, 0, 0.7553], ["O", "2b", 0, 0.5, 0], ["O", "2c", 0, 0, 0.5], ["O", "4i", 0.1543, 0, 0.9972], ["O", "4i", 0.3293, 0, 0.5001], ["O", "8j", 0.0083, 0.242, 0.2669], ["O", "8j", 0.1591, 0.2511, 0.7263], ["O", "8j", 0.1665, 0.2397, 0.2588]], "relaxed_in": "r²SCAN", "starting_structure": "a calculated one from the Materials Project", "slab": {"atoms": 140, "thickness_A": 23.7, "surface_cell": {"a": 8.65, "b": 8.71, "gamma": 101.5}}}, "ground_state": {"method": "r²SCAN", "program": "dft", "energy_above_hull_meV_per_atom": 31, "magnetic_order": "none"}, "notes_on_the_results": {"notes": ["As cut, the slab has an electric field inside, from a polar cut or from charge that passes between its sides, and it wasn't relaxed. Another termination of this face needn't have one. Such a field tilts a slab's levels, and makes its energy depend on its thickness. So its figures are unreliable, and none is given as a value."], "on_the_method": {"known_error": "None applies, since it gives no value."}}, "run_times": {"this_property": ["The learned potential PET-OMat, first guess at the structure, which DFT may not use (28 atoms): 9 s on 4 vCPUs (AMD EPYC).", "The learned potential PET-OMat, screening and relaxations of candidate slabs, 6 runs (at most 128 atoms): from 2.0 min (1 face) to 15 min (16 faces) on 16 vCPUs, summing to 31 min.", "r²SCAN single point, 28 runs: from 28 s (84 atoms, 4 k-points, cell with vacuum) to 13 min (140 atoms, 49 k-points, cell with vacuum) on 16 vCPUs (AMD EPYC), summing to 89 min.", "r²SCAN single point, 3 runs (28 atoms): from 30 s (48 k-points) to 40 s (54 k-points) on 4 vCPUs (AMD EPYC), summing to 1.7 min.", "r²SCAN single point, 3 runs (28 atoms): from 28 s to 40 s (both of those: 42 k-points) on 4 vCPUs, summing to 1.7 min.", "r²SCAN relaxation in a fixed cell, 6 runs (4 k-points, cell with vacuum): from 34 s (84 atoms, 9 steps) to 5.5 min (168 atoms, 12 steps) on 16 vCPUs (AMD EPYC), summing to 13 min.", "r²SCAN single point with band energies, 3 runs (cell with vacuum): from 4.1 min (168 atoms, 4 k-points, bands at 14 k-points) to 5.6 min (140 atoms, 9 k-points, bands at 20 k-points) on 16 vCPUs (AMD EPYC), summing to 14 min.", "r²SCAN single point with band energies, 2 runs (28 atoms, bands at 1 k-point): 11 s (36 k-points) and 11 s (30 k-points) on 4 vCPUs (AMD EPYC).", "HSE06 single point with band energies (28 atoms, 36 k-points, bands at 3 k-points): 46 s on 16 vCPUs (AMD EPYC).", "HSE06 single point, 3 runs (4 k-points, cell with vacuum): from 2.6 min (84 atoms) to 5.3 min (112 atoms) on 16 vCPUs (AMD EPYC), summing to 11 min.", "Together these used 42 vCPU-hours.", "These runs were for 8 cuts of its faces together."]}}